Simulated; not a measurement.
{"material": "amorphous Al₇₀B₃₀ oxide", "family": "silicate glasses and oxynitrides", "design": {"base": "Al", "second": "B", "second_percent": 30, "third": null, "third_percent": 0, "fourth": null, "fourth_percent": 0, "nitrogen": 0}, "nominal_atomic_percent": {"Al": 28.0, "B": 12.0, "O": 60.0}, "method": "One cell of this glass, which learned potentials quenched from the melt and DFT then relaxed. One cell's values scatter about the glass's. Springs kept the hot anions from pairing. So fast a quench leaves more disorder than a real glass has, and the composition may really crystallise or unmix. VASP then calculated the cells in r²SCAN+rVV10 at one k-point, without spin. A cell counts as relaxed if no force is over 0.15 eV/Å. A learned potential proposes how the ions follow a strain or a field, and directions in which it slides are pinned. That can leave one cell's modulus a fifth too high. The moduli are Voigt's averages, an upper bound. Neighbours are counted within 1.32 times the cation's usual distance to its three nearest anions, and their means are over the cations. The mean bond length averages each kind of bond's median. The formation energy is from the elements' crystals and molecules, whose runs had their own cutoff and k-meshes, with no correction. The electrons' responses are plain r²SCAN's. The spectrum is of independent electrons on a finer mesh, with the empty bands raised by HSE06's shift. Tauc's line is fitted where α is 30,000 to 200,000 per cm, and no gap is given where it ends well below the cells' lowest transitions. The index is at 633 nm, from ε∞ in a finite field, with that spectrum's dispersion.", "check_against_measurements": {"summary": "Against measurements on dense films and bulk glasses of oxides and oxynitrides, this method's mean error, and its root-mean-square error in a change, were: density 1% low and 5% (45 cases); Young's modulus 18% low and 21% (29 cases); index 1% high and 3% (34 cases); dielectric constant κ 3% low and 37% (76 cases); Tauc gap 13% low and 23% (31 cases, and 1 with no value). Over amorphous materials of all sorts, they were 1% high and 2% for 50 bond lengths, and 1% high and 13% for 53 coordination numbers. No formation energy or thermal conductivity was compared.", "properties": {"density": {"bar": "met", "least_change_taken_as_resolved": "12%"}, "Young's modulus": {"bar": "missed, with an error in a change of 21% (23% among films), against a bar of 11% and 64% for predicting no change", "least_change_taken_as_resolved": "26%"}, "refractive index": {"bar": "missed, with an error in a change of 4.1% among films, against a bar of 3.5% and 19% for predicting no change", "least_change_taken_as_resolved": "7%"}, "dielectric constant κ": {"bar": "missed, with an error in a change of 37% (45% among films), against a bar of 15% and 90% for predicting no change", "least_change_taken_as_resolved": "57%"}, "Tauc gap": {"bar": "missed, with an error in a change of 23%, against a bar of 9% and 39% for predicting no change", "least_change_taken_as_resolved": "26%"}, "mean bond length": {"bar": "missed, with an error in a change of 2.7% among films, against a bar of 2% and 22% for predicting no change", "least_change_taken_as_resolved": "4%"}, "mean coordination number": {"bar": "missed, with an error in a change of 13% (15% among films), against a bar of 10% and 69% for predicting no change", "least_change_taken_as_resolved": "17%"}}}, "atoms_in_the_cell": {"Al": 28, "B": 12, "O": 60}, "density_g_per_cm3": 2.924, "youngs_modulus_gpa": 132.176, "mean_coordination": 4.325, "mean_bond_length_angstrom": 1.728, "formation_energy_ev_per_atom": -3.007, "bulk_modulus_gpa": 99.661, "shear_modulus_gpa": 51.673, "failures": [], "structure_from_the_learned_potential": {"cubic_cell_side_angstrom": 10.188, "positions_angstrom": {"Al": [[8.799, 4.112, 8.186], [0.729, 8.386, 5.311], [7.784, 5.134, 2.759], [5.228, 1.818, 5.691], [6.697, 4.269, 5.285], [1.277, 5.705, 5.124], [0.684, 6.283, 2.63], [4.748, 2.969, 0.658], [7.905, 6.902, 7.736], [4.156, 1.752, 8.08], [9.888, 1.48, 3.916], [7.322, 8.377, 1.897], [1.912, 3.967, 9.283], [7.268, 7.488, 4.914], [5.288, 7.221, 7.678], [6.814, 2.206, 3.264], [2.413, 6.943, 7.723], [9.972, 3.688, 1.658], [0.548, 8.856, 0.651], [1.925, 0.616, 6.079], [6.235, 6.379, 0.238], [6.852, 1.8, 8.611], [0.329, 6.259, 9.74], [4.775, 0.737, 2.381], [0.752, 3.201, 6.355], [2.244, 2.013, 3.174], [9.799, 9.284, 8.108], [3.684, 4.422, 6.769]], "B": [[3.084, 4.656, 3.0], [8.801, 5.629, 5.732], [0.89, 1.416, 8.687], [3.63, 9.265, 8.607], [3.906, 5.481, 0.938], [9.179, 9.221, 3.139], [5.031, 8.296, 3.258], [7.355, 9.237, 9.358], [3.018, 9.433, 3.908], [2.552, 0.879, 0.202], [8.268, 2.28, 6.134], [7.316, 3.817, 0.414]], "O": [[0.343, 9.554, 6.552], [0.612, 4.486, 0.361], [3.581, 1.281, 6.327], [4.479, 6.51, 0.293], [9.477, 2.323, 5.51], [9.961, 4.882, 5.507], [1.416, 1.75, 4.757], [8.25, 2.265, 7.473], [8.044, 8.58, 3.643], [3.67, 8.331, 3.474], [1.812, 5.801, 8.863], [1.54, 7.036, 6.238], [9.002, 5.837, 8.824], [1.255, 1.645, 7.36], [5.292, 2.367, 9.328], [3.436, 0.398, 9.11], [1.907, 5.244, 3.453], [9.201, 9.061, 1.749], [3.243, 3.381, 8.101], [0.151, 8.083, 9.284], [1.826, 10.015, 0.76], [7.251, 6.547, 1.771], [7.777, 5.768, 4.564], [8.079, 8.695, 8.245], [6.459, 6.359, 8.684], [6.516, 7.447, 6.478], [7.267, 0.357, 9.506], [3.882, 5.527, 2.317], [3.16, 0.43, 3.237], [6.957, 8.333, 0.153], [10.146, 0.526, 9.041], [5.606, 9.222, 2.346], [2.526, 8.597, 8.236], [6.13, 4.466, 0.589], [5.452, 1.248, 4.038], [5.769, 1.309, 7.272], [8.338, 1.435, 3.156], [2.271, 9.357, 5.034], [6.639, 3.978, 3.507], [7.728, 3.329, 9.405], [4.856, 8.759, 8.384], [0.854, 7.118, 1.15], [9.595, 5.11, 2.689], [0.325, 3.755, 8.015], [3.953, 6.159, 7.208], [5.847, 2.01, 1.739], [3.444, 4.27, 0.381], [7.886, 4.837, 6.68], [8.182, 3.738, 1.454], [10.123, 9.809, 3.903], [5.795, 7.455, 3.923], [7.137, 2.47, 5.385], [3.349, 3.354, 3.158], [5.077, 3.783, 5.891], [3.488, 1.548, 1.106], [2.151, 4.326, 5.902], [8.909, 7.025, 6.165], [0.612, 2.379, 2.512], [1.684, 1.997, 9.712], [0.506, 7.193, 4.06]]}}, "structure_relaxed_by_dft": {"cubic_cell_side_angstrom": 10.156, "positions_angstrom": {"Al": [[8.765, 4.103, 8.157], [0.706, 8.371, 5.284], [7.772, 5.099, 2.74], [5.219, 1.807, 5.681], [6.681, 4.254, 5.258], [1.289, 5.702, 5.095], [0.69, 6.244, 2.61], [4.716, 2.977, 0.703], [7.874, 6.894, 7.715], [4.144, 1.772, 8.071], [9.911, 1.473, 3.877], [7.289, 8.332, 1.894], [1.916, 3.983, 9.265], [7.257, 7.453, 4.897], [5.264, 7.225, 7.652], [6.814, 2.17, 3.272], [2.396, 6.953, 7.696], [9.941, 3.655, 1.624], [0.514, 8.833, 0.652], [1.93, 0.64, 6.02], [6.21, 6.381, 0.231], [6.832, 1.805, 8.608], [0.316, 6.254, 9.704], [4.792, 0.683, 2.409], [0.753, 3.231, 6.329], [2.287, 1.945, 3.014], [9.74, 9.291, 8.075], [3.684, 4.43, 6.744]], "B": [[3.118, 4.623, 3.016], [8.782, 5.603, 5.71], [0.864, 1.462, 8.628], [3.613, 9.262, 8.613], [3.908, 5.483, 0.97], [9.131, 9.215, 3.125], [5.007, 8.179, 3.252], [7.31, 9.22, 9.342], [3.02, 9.336, 3.914], [2.503, 0.902, 0.207], [8.265, 2.259, 6.103], [7.273, 3.808, 0.409]], "O": [[0.305, 9.542, 6.517], [0.605, 4.501, 0.356], [3.582, 1.276, 6.323], [4.458, 6.525, 0.322], [9.479, 2.317, 5.471], [9.951, 4.862, 5.498], [1.456, 1.713, 4.647], [8.237, 2.248, 7.444], [8.004, 8.56, 3.642], [3.653, 8.204, 3.517], [1.802, 5.807, 8.832], [1.516, 7.026, 6.221], [8.959, 5.827, 8.797], [1.254, 1.664, 7.298], [5.261, 2.355, 9.346], [3.419, 0.429, 9.133], [1.934, 5.24, 3.433], [9.135, 9.039, 1.731], [3.249, 3.402, 8.084], [0.122, 8.081, 9.246], [1.77, 10.008, 0.763], [7.258, 6.508, 1.747], [7.778, 5.734, 4.539], [8.027, 8.689, 8.218], [6.426, 6.341, 8.647], [6.482, 7.448, 6.447], [7.243, 0.371, 9.523], [3.954, 5.484, 2.351], [3.188, 0.342, 3.211], [6.913, 8.294, 0.153], [10.078, 0.581, 8.985], [5.573, 9.136, 2.347], [2.51, 8.6, 8.225], [6.088, 4.457, 0.603], [5.462, 1.196, 4.048], [5.761, 1.332, 7.27], [8.34, 1.398, 3.14], [2.271, 9.307, 5.042], [6.63, 3.945, 3.485], [7.676, 3.338, 9.358], [4.844, 8.755, 8.385], [0.831, 7.107, 1.143], [9.577, 5.058, 2.69], [0.323, 3.747, 8.001], [3.934, 6.167, 7.176], [5.815, 1.982, 1.758], [3.41, 4.278, 0.411], [7.86, 4.81, 6.653], [8.156, 3.712, 1.433], [10.109, 9.763, 3.878], [5.799, 7.342, 3.891], [7.13, 2.448, 5.35], [3.359, 3.319, 3.174], [5.067, 3.773, 5.865], [3.388, 1.595, 1.179], [2.159, 4.324, 5.877], [8.872, 7.006, 6.145], [0.622, 2.341, 2.432], [1.663, 2.03, 9.667], [0.496, 7.161, 4.038]]}}, "run_times": ["melt and quench on the learned potential PET-MAD-S 1.6 (with VASP's single points, to correct its pressure), 6 runs (100 atoms): 6,063 to 6,949 s each on 4 vCPUs (AMD EPYC).", "r²SCAN+rVV10 relaxation in VASP, 6 runs (100 atoms): 169 to 636 s each on 16 vCPUs (AMD EPYC, Intel Xeon).", "r²SCAN response to a field in VASP, 4 runs (100 atoms): 489 to 1,079 s each on 16 vCPUs (AMD EPYC, Intel Xeon).", "r²SCAN+rVV10 force constants in VASP, 4 runs (100 atoms): 440 to 625 s each on 16 vCPUs (AMD EPYC, Intel Xeon).", "r²SCAN+rVV10 elastic constants in VASP, 6 runs (100 atoms): 573 to 1,056 s each on 16 vCPUs (AMD EPYC, Intel Xeon).", "HSE06 levels in VASP, 4 runs (100 atoms): 70 to 123 s each on 16 vCPUs (AMD EPYC, Intel Xeon).", "r²SCAN optical spectrum in VASP, 4 runs (100 atoms): 321 to 545 s each on 16 vCPUs (AMD EPYC)."]}